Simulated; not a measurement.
{"formula": "ScTe", "space_group": "P-6m2", "property": "electric field gradients and quadrupole couplings", "method": {"name": "r²SCAN+rVV10", "program": "dft", "known_error": "In our tests on 74 crystals, none a known magnet or with a U, 83 quadrupole couplings lay typically 10% from the measured ones, but small ones can be far off, and in four salts with nearly degenerate d orbitals Fe's Mössbauer splittings were mostly 1.6 to 3 times too large."}, "notes": ["The gradients are for atoms at rest. Vzz is the tensor's principal value of largest size. A coupling is the size of eQVzz/h, for the isotope's tabulated quadrupole moment Q (Stone, IAEA, INDC(NDS)-0833, 2021).", "Spin–orbit coupling is left out, which can move the gradients at and beside Te. In our tests it moved some heavy elements' by next to nothing, and Bi's in Bi₂Se₃ by over half.", "The gradients are those of the magnetic state, whose order, uneven filling of the orbitals or slight distortion can give a site a gradient or an asymmetry that the structure's symmetry forbids. Where it makes a site's atoms differ, the largest is given. An NQR line leaves out the hyperfine field of that order, which would split it.", "The remaining notes are on the crystal's structure and ground state.", "r²SCAN+rVV10 can give a metal moments that are too large, or that the real one lacks, and can choose the wrong order."], "caution": "Some of these results are doubtful; see the notes after them.", "structure": {"cell": {"a": 3.912, "c": 3.817}, "sites": [["Sc", "1a", 0, 0, 0], ["Te", "1d", "1/3", "2/3", 0.5]], "relaxed_in": "r²SCAN+rVV10", "starting_structure": "a calculated one from the Alexandria database"}, "values": {"sites": {"Sc": {"Vzz_1e21_V_per_m2": -1.04, "asymmetry": 0.0, "Vzz_axis": "along c", "isotope": "45Sc", "quadrupole_coupling_size_MHz": 5.56, "highest_NQR_line_MHz": 1.19}, "Te": {"Vzz_1e21_V_per_m2": 3.41, "asymmetry": 0.0}}}, "ground_state": {"method": "r²SCAN+rVV10", "program": "dft", "energy_above_hull_meV_per_atom": 57, "magnetic_order": "ferromagnetic"}, "notes_on_the_results": {"notes": ["At Te, a coarser mesh of k-points may change the gradient by up to a quarter, or by 0.04 × 10²¹ V/m² where it is small.", "The remaining notes are on the crystal's structure and ground state.", "The crystal lies 57 meV per atom above another structure of this formula, one from the Materials Project in space group P6_3/mmc."]}, "run_times": {"this_property": ["r²SCAN+rVV10 single point with electric field gradients (2 atoms, 29×29×29 k-mesh, spin-polarised): 49 s on 16 vCPUs (Intel Xeon).", "r²SCAN+rVV10 single point with electric field gradients (2 atoms, 21×21×21 k-mesh, spin-polarised): 52 s on 4 vCPUs (AMD EPYC).", "Together these used 17 vCPU-minutes."]}}